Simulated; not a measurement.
{"formula": "Dy2S3", "space_group": "Pnma", "property": "refractive index and optical absorption", "method": {"name": "r²SCAN by independent particles, moved to HSE06's gap, without excitons, local fields, phonons or spin–orbit coupling", "program": "our DFT code"}, "notes": ["The 4f electrons of Dy are held in the core, so every transition from or to them is missing, and the real crystal can absorb light below these onsets.", "The onsets share the error of HSE06's gap. In our tests on six semiconductors with 4f electrons in the core, HSE06's gap was narrower than the measured one, mostly an edge of absorption, by 0.35 eV on average and by up to 0.6.", "The remaining notes are on the crystal's structure and ground state.", "A real form can lie above another if it is made at high pressure or temperature. DFT can also misrank two forms, as r²SCAN puts rutile above anatase, and hcp Co above bcc.", "Dy is calculated as trivalent, with its 4f electrons held in the core, so their moment and levels are left out. Its PAW file is pslibrary's, regenerated with an added f projector that was set by agreement with VASP."], "caution": "Some of these results are doubtful; see the notes after them.", "values": {"refractive_index_at_long_wavelengths": 2.66, "electronic_permittivity": 7.08, "refractive_index_at_589_nm": 2.95, "refractive_index_at_589_nm_by_polarisation": {"along a": 2.92, "along b": 2.91, "along c": 3.02}, "birefringence_at_long_wavelengths": 0.06, "birefringence_at_589_nm": 0.117, "abbe_number": null, "onset_of_direct_absorption_at_1_per_μm_eV": 2.05, "onset_above_band_gap_eV": 0.72, "onset_of_direct_absorption_at_10_per_μm_eV": 2.82, "direct_absorption_at_589_nm_per_μm": 1.2, "efficiency_of_an_ideal_solar_cell_0.5_μm_thick_by_direct_absorption_percent": 14.1}, "measured": ["Measured on Dy2S3 (γ, Th3P4-defect structure, I-43d): electronic permittivity 7.8."], "structure": {"cell": {"a": 10.617, "b": 3.862, "c": 10.468}, "sites": [["Dy", "4c", 0.0102, 0.25, 0.1866], ["Dy", "4c", 0.1918, 0.25, 0.5039], ["S", "4c", 0.1191, 0.25, 0.9444], ["S", "4c", 0.2727, 0.25, 0.1955], ["S", "4c", 0.4539, 0.25, 0.873]], "relaxed_in": "r²SCAN", "starting_structure": "a measured one from the Crystallography Open Database"}, "ground_state": {"method": "r²SCAN", "program": "our DFT code", "energy_above_hull_meV_per_atom": 7, "magnetic_order_without_4f_moments": "none"}, "notes_on_the_results": {"notes": ["Every transition is moved up by 0.44 eV, which makes the least direct gap 1.34 eV, as in HSE06. That is also its band gap.", "The transition across r²SCAN's least direct gap, at Γ, is forbidden or nearly so: its Kane energy 2|p|²/m is under 0.01 eV. The first transition at that point whose mean Kane energy is 1 eV or more lies 1.19 eV higher.", "Direct absorption that is under 1 per μm, but can still matter in a thick piece, begins at the least direct gap of 1.34 eV.", "Some polarisation reaches 1 per μm at 2.01 eV, and at 2.10 eV all of them do, a spread of 0.09 eV. By axis, it is first reached at 2.01 eV along a, 2.10 eV along b and 2.04 eV along c.", "Up to 8 eV, the mean ε₂, smoothed, has a peak of 11 at 6.2 eV.", "Light of 589 nm lies above the direct gap, so the index there is the real part of a complex one, which we haven't tested and which can change fast with the wavelength. The mean index rises by 0.2036 from 656 to 486 nm, for an Abbe number of 9.6, which doesn't count, since the crystal absorbs at or near those wavelengths.", "Sunlight (AM1.5G) offers 35.1 mA/cm² above the band gap of 1.34 eV, of which a film 500 nm thick on a mirror, with no reflection at its front, absorbs 15.0. With only the radiative loss of a perfect absorber with that gap, a film's efficiency would be 14.1%.", "The remaining notes are on the crystal's structure and ground state.", "The crystal lies 7 meV per atom above another structure of this formula, one built by analogy with a form of Tm₂S₃, in space group Ia-3.", "At its size, the gap in r²SCAN is typically 20 to 40% too narrow, by our tests, and can be under half the real one."], "on_the_method": {"known_error": "We have no test with 4f electrons held in the core, and in our tests on 54 other crystals with direct gaps over 1.2 eV, it missed the refractive index measured below the gap by 3% on average."}}, "run_times": {"this_property": ["Our DFT code, HSE06 single point (20 atoms, 32 k-points): 72 s on 32 vCPUs (AMD EPYC).", "Our DFT code, r²SCAN single point with independent-particle optics, 2 runs (20 atoms, 84 k-points): 47 s (1 k-point for the optics, 69 empty bands) and 15 min (121 empty bands) on 4 vCPUs (AMD EPYC).", "Together these used 1.7 vCPU-hours."]}}